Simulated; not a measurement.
{"material": "amorphous SiO₂/largely crystalline HfO₂ with an oxide layer of 75% In and 25% Ta", "family": "dipole layers between amorphous silica and largely crystalline hafnia", "design": {"dopant": "Ta", "codopant": "In", "share": 75}, "added_cations_1e14_per_cm2": {"In": 5.44, "Ta": 1.81}, "method": "Learned potentials made this structure. NEP89 quenched the two films, and PET-MAD relaxed them, and then, with every mass set to 25 u, melted the middle of the stack at 5000 K, held it at 3200 K for 4.5 ps, cooled it to 1400 K in 9 ps and then to 100 K, and relaxed it. r²SCAN at 500 eV (PAW, Γ point, dipole correction) then relaxed it for up to 12 steps, towards 0.12 eV/Å. Atoms tagged 0 stayed where the potentials put them, and those tagged 2 moved as one body. The undoped stacks' and crystalline oxides' values were calculated beforehand in the DFT code, with the same PAW files. A threshold shift is the vacuum step of a blank, which is the same stack with a layer of HfO₂, less this stack's.", "check_against_measurements": "This method missed its check: for six elements, differences between mean shifts were 0.32 V off, where 0.25 was allowed and predicting no change gives 0.44. That supports a large change's direction, and not its size. The other quantities are unchecked. No measured shift was compared for In.", "limits": "There is no silicon channel, gate metal or fixed charge, and the layer was put at the interface by hand. The potentials have no explicit long-range electrostatics. PET-MAD's energies favour large dipoles more than r²SCAN's do, so it probably exaggerates differences between layers. The slab's free faces can set its gap. The melt's height is fixed by an assumed volume for each oxide, which the added thickness mostly repeats.", "note": "This is one small glass. Its step scatters from glass to glass by 0.6 to 1.2 V, depending on the layer, so only the mean of many is a prediction. A state's shares are as the DFT code divides it among the atoms, and another division would give other shares.", "zero_of_the_shifts": "The blank only adds HfO₂ to HfO₂, which should shift nothing, yet its vacuum step lies 0.26 ± 0.05 V from that of the stack with no layer, for an unknown cause. So the zero of these shifts is unsure by about that much, and those from the blank were mostly more negative than the measured ones. This layer's mean shift is negative from the blank and positive from the stack with no layer, so the calculation doesn't show which way it moves a threshold.", "threshold_shift_of_all_cells_V": {"mean": -0.159, "standard_error": 0.066, "cells": 127, "mean_from_the_stack_with_no_layer": 0.106}, "r2SCAN": {"vacuum_step_hafnia_less_silica_eV": -1.371, "slab_gap_eV": 3.331, "highest_filled_state_shares": {"O": 0.95, "Si": 0.0, "Hf": 0.04, "In": 0.01, "Ta": 0.0}, "lowest_empty_state_shares": {"O": 0.54, "Si": 0.02, "Hf": 0.04, "In": 0.38, "Ta": 0.01}, "threshold_shift_V": -0.491, "largest_force_left_eV_per_angstrom": 0.138, "dopants": {"In": {"effective_coordination_number": 4.2, "oxygen_bond_angstrom": 2.094, "share_of_its_oxygens_on_Si": 0.29, "share_of_its_oxygens_on_Hf": 0.52}, "Ta": {"effective_coordination_number": 5.03, "oxygen_bond_angstrom": 1.937, "share_of_its_oxygens_on_Si": 0.27, "share_of_its_oxygens_on_Hf": 0.55}}, "Si_O_Si_bridges": 44, "oxygens_on_one_Si": 8, "O_O_bonds": 0}, "structure_from_the_learned_potentials": {"cell_angstrom": [10.5, 10.5, 29.0], "elements": "O O O O Si O Si O O O O O Si O O Si Si Si O Si Si O O O Si O Si O O Si O O O Si O O O O O Si Si O O Si O O O O O Si Si O O O O O O Si Si O Si O O O Si Si O O Si O O Si O Hf Hf O O O O O O O O O O O O Hf O O Hf Hf O O O Hf Hf O O Hf O Hf Hf O Hf Hf Hf Hf O O Hf O Hf O O O O O O O O O O Hf O O O O Hf Hf Hf Hf O O O O Hf O Hf O O Hf O O O O In O O O In O O Ta In O In In O O Ta O O O In O", "tags": "0100111100100001010001101111000100100000111011001000101111110001101011012121122222111221122212221112111211211122221211112111212221121222222121111111111111111111111111", "positions_angstrom": [[7.958, 3.794, 7.53], [5.99, 8.47, 9.993], [5.118, 6.359, 5.23], [9.864, 5.05, 5.979], [2.88, 9.794, 9.361], [0.787, 2.928, 9.662], [4.477, 3.92, 10.297], [6.559, 1.305, 12.177], [9.252, 0.925, 7.681], [0.346, 1.408, 5.548], [4.569, 2.968, 11.632], [6.62, 9.999, 7.544], [1.799, 3.466, 8.492], [5.679, 4.941, 7.318], [5.818, 0.955, 5.37], [1.428, 8.151, 11.28], [1.825, 1.175, 6.226], [5.796, 8.052, 11.595], [1.164, 7.209, 6.436], [4.845, 2.131, 5.921], [5.746, 4.946, 5.686], [5.955, 3.778, 9.575], [6.101, 2.984, 14.083], [1.703, 10.051, 6.231], [1.057, 1.421, 10.219], [6.716, 6.75, 11.934], [8.326, 6.67, 11.896], [9.016, 5.523, 12.729], [5.318, 7.782, 7.559], [0.31, 5.913, 7.01], [3.46, 8.271, 5.884], [1.46, 1.535, 11.776], [8.858, 8.914, 8.71], [5.643, 9.071, 8.492], [2.682, 9.03, 10.762], [2.117, 8.838, 8.31], [7.311, 4.863, 5.221], [4.976, 3.59, 5.169], [1.847, 2.175, 7.514], [2.095, 8.552, 6.711], [9.53, 7.532, 9.293], [0.769, 9.045, 12.468], [7.948, 0.566, 10.098], [9.296, 1.217, 6.051], [8.884, 8.033, 12.565], [3.274, 3.649, 9.206], [4.357, 10.012, 8.81], [9.771, 6.56, 8.036], [8.623, 6.683, 10.297], [6.4, 3.652, 8.002], [5.002, 7.804, 5.959], [8.697, 2.614, 5.475], [0.37, 7.897, 10.106], [8.28, 0.032, 5.502], [10.428, 0.312, 9.905], [8.956, 0.083, 12.605], [4.088, 5.348, 10.945], [9.068, 0.031, 9.038], [8.084, 1.107, 11.653], [1.939, 6.718, 11.818], [6.719, 10.214, 5.906], [3.318, 1.574, 5.648], [5.481, 2.404, 7.431], [8.882, 2.495, 11.771], [9.759, 9.261, 13.051], [8.514, 4.124, 6.033], [2.384, 0.8, 9.545], [6.064, 8.851, 5.282], [5.412, 2.227, 12.848], [7.174, 8.658, 15.309], [1.253, 4.799, 7.743], [3.456, 6.206, 12.175], [6.254, 2.429, 22.007], [8.872, 9.408, 19.688], [7.719, 2.426, 23.4], [7.569, 9.386, 17.915], [2.046, 2.74, 18.597], [1.001, 5.929, 22.01], [1.002, 9.433, 22.007], [1.004, 2.432, 22.017], [8.977, 9.442, 21.809], [3.766, 7.683, 23.766], [7.621, 0.626, 19.818], [6.157, 9.304, 12.521], [4.684, 6.372, 18.029], [6.572, 4.174, 23.829], [3.729, 9.443, 21.81], [3.728, 1.162, 16.094], [4.999, 0.735, 20.131], [3.764, 4.181, 23.777], [5.142, 7.677, 22.3], [7.724, 5.926, 23.399], [2.074, 0.329, 16.969], [1.327, 7.682, 23.819], [8.98, 2.43, 21.818], [5.136, 0.679, 22.299], [3.623, 6.064, 19.598], [4.868, 7.705, 20.2], [2.342, 8.077, 19.283], [10.386, 0.682, 22.302], [10.144, 0.618, 20.179], [0.711, 7.44, 18.144], [3.653, 9.448, 19.723], [6.577, 7.677, 23.825], [0.634, 4.121, 18.316], [6.218, 0.621, 18.309], [7.724, 9.43, 23.396], [3.678, 2.328, 19.677], [5.79, 0.734, 15.977], [8.577, 3.939, 15.264], [2.474, 5.929, 23.396], [6.251, 9.428, 22.01], [2.472, 2.43, 23.404], [9.011, 4.181, 23.773], [10.151, 4.076, 20.16], [1.32, 0.679, 23.828], [1.702, 7.59, 16.452], [10.294, 9.564, 18.062], [9.868, 5.763, 18.271], [7.557, 4.176, 19.91], [9.011, 0.678, 23.774], [10.1, 7.714, 20.068], [0.625, 4.735, 16.342], [8.493, 5.891, 19.742], [6.568, 0.679, 23.825], [0.98, 3.469, 13.602], [3.762, 0.682, 23.773], [1.323, 4.183, 23.831], [10.389, 7.682, 22.297], [8.561, 2.493, 19.646], [0.859, 0.854, 18.515], [10.388, 4.178, 22.305], [1.862, 5.658, 18.788], [8.978, 5.932, 21.813], [9.016, 7.683, 23.766], [3.731, 5.927, 21.813], [2.473, 9.434, 23.394], [3.729, 2.434, 21.818], [5.136, 4.175, 22.304], [7.41, 6.2, 17.818], [6.253, 5.925, 22.014], [6.144, 7.653, 18.417], [4.47, 1.782, 17.881], [7.512, 7.722, 19.94], [3.363, 5.44, 13.592], [2.958, 2.813, 15.206], [8.882, 5.657, 16.346], [1.495, 0.614, 14.351], [4.969, 9.4, 18.178], [10.0, 2.362, 18.141], [9.389, 3.668, 13.314], [8.591, 0.652, 15.873], [4.368, 4.19, 20.046], [8.64, 9.319, 16.169], [1.673, 9.296, 15.421], [3.732, 9.753, 15.233], [5.581, 9.678, 14.387], [2.061, 4.783, 14.956], [7.273, 2.292, 17.883], [9.518, 7.603, 16.632], [2.208, 1.954, 13.445], [4.131, 1.316, 13.442], [10.048, 9.227, 14.666], [4.35, 7.555, 12.178], [7.29, 2.331, 15.741], [2.411, 0.551, 19.794]]}, "structure_after_r2SCAN": {"cell_angstrom": [10.5, 10.5, 29.0], "elements": "O O O O Si O Si O O O O O Si O O Si Si Si O Si Si O O O Si O Si O O Si O O O Si O O O O O Si Si O O Si O O O O O Si Si O O O O O O Si Si O Si O O O Si Si O O Si O O Si O Hf Hf O O O O O O O O O O O O Hf O O Hf Hf O O O Hf Hf O O Hf O Hf Hf O Hf Hf Hf Hf O O Hf O Hf O O O O O O O O O O Hf O O O O Hf Hf Hf Hf O O O O Hf O Hf O O Hf O O O O In O O O In O O Ta In O In In O O Ta O O O In O", "tags": "0100111100100001010001101111000100100000111011001000101111110001101011012121122222111221122212221112111211211122221211112111212221121222222121111111111111111111111111", "positions_angstrom": [[7.958, 3.794, 7.53], [6.059, 8.439, 9.928], [5.118, 6.359, 5.23], [9.864, 5.05, 5.979], [2.873, 9.811, 9.351], [0.773, 2.928, 9.638], [4.442, 4.004, 10.237], [6.444, 1.404, 12.014], [9.252, 0.925, 7.681], [0.346, 1.408, 5.548], [4.372, 3.013, 11.531], [6.62, 9.999, 7.544], [1.799, 3.466, 8.492], [5.679, 4.941, 7.318], [5.818, 0.955, 5.37], [1.429, 8.19, 11.267], [1.825, 1.175, 6.226], [5.845, 8.084, 11.512], [1.164, 7.209, 6.436], [4.845, 2.131, 5.921], [5.746, 4.946, 5.686], [5.936, 3.807, 9.57], [5.785, 3.002, 13.946], [1.703, 10.051, 6.231], [0.996, 1.407, 10.176], [6.708, 6.754, 11.885], [8.313, 6.712, 11.888], [8.88, 5.678, 12.977], [5.318, 7.782, 7.559], [0.31, 5.913, 7.01], [3.46, 8.271, 5.884], [1.246, 1.492, 11.745], [8.858, 8.914, 8.71], [5.643, 9.071, 8.492], [2.689, 9.05, 10.751], [2.117, 8.838, 8.31], [7.311, 4.863, 5.221], [4.976, 3.59, 5.169], [1.847, 2.175, 7.514], [2.095, 8.552, 6.711], [9.526, 7.517, 9.302], [0.742, 9.109, 12.437], [7.877, 0.61, 10.0], [9.296, 1.217, 6.051], [8.836, 8.188, 12.276], [3.266, 3.719, 9.146], [4.357, 10.012, 8.81], [9.771, 6.56, 8.036], [8.695, 6.566, 10.312], [6.4, 3.652, 8.002], [5.002, 7.804, 5.959], [8.697, 2.614, 5.475], [0.372, 7.899, 10.104], [8.28, 0.032, 5.502], [10.387, 0.283, 9.865], [8.922, 0.249, 12.464], [4.093, 5.453, 10.871], [9.028, 0.028, 9.011], [7.981, 1.23, 11.52], [1.967, 6.797, 11.874], [6.719, 10.214, 5.906], [3.318, 1.574, 5.648], [5.481, 2.404, 7.431], [8.734, 2.646, 11.585], [9.677, 9.397, 12.869], [8.514, 4.124, 6.033], [2.357, 0.808, 9.544], [6.064, 8.851, 5.282], [5.214, 2.207, 12.69], [6.88, 8.179, 14.992], [1.253, 4.799, 7.743], [3.506, 6.279, 12.151], [5.7, 2.047, 21.444], [8.34, 9.044, 19.154], [7.164, 2.045, 22.836], [7.066, 9.056, 17.446], [1.502, 2.34, 18.056], [0.446, 5.547, 21.447], [0.447, 9.052, 21.443], [0.449, 2.05, 21.453], [8.422, 9.06, 21.246], [3.211, 7.301, 23.202], [7.115, 0.279, 19.334], [6.218, 9.377, 12.366], [4.131, 5.999, 17.45], [6.017, 3.793, 23.266], [3.174, 9.062, 21.247], [3.305, 0.89, 15.644], [4.453, 0.341, 19.597], [3.209, 3.799, 23.213], [4.587, 7.296, 21.737], [7.169, 5.544, 22.835], [1.775, -0.206, 16.67], [0.772, 7.3, 23.255], [8.425, 2.048, 21.254], [4.581, 0.298, 21.736], [3.1, 5.669, 19.043], [4.3, 7.336, 19.626], [1.794, 7.728, 18.637], [9.831, 0.3, 21.738], [9.644, 0.216, 19.633], [0.258, 6.915, 17.53], [3.091, 9.093, 19.136], [6.022, 7.295, 23.262], [0.08, 3.712, 17.666], [5.711, 0.279, 17.836], [7.169, 9.049, 22.832], [3.121, 1.959, 19.15], [5.363, 0.443, 15.61], [8.358, 3.636, 14.947], [1.919, 5.547, 22.832], [5.696, 9.047, 21.447], [1.918, 2.049, 22.841], [8.457, 3.799, 23.209], [9.601, 3.72, 19.586], [0.765, 0.297, 23.265], [1.43, 7.03, 15.816], [9.687, 9.3, 17.459], [9.298, 5.334, 17.626], [7.021, 3.849, 19.364], [8.456, 0.297, 23.211], [9.575, 7.314, 19.425], [0.389, 4.442, 15.862], [7.99, 5.531, 19.157], [6.014, 0.298, 23.261], [1.018, 3.734, 13.264], [3.207, 0.3, 23.209], [0.768, 3.801, 23.267], [9.834, 7.3, 21.734], [8.05, 2.168, 19.118], [0.376, 0.488, 18.016], [9.833, 3.797, 21.741], [1.306, 5.251, 18.312], [8.424, 5.55, 21.25], [8.461, 7.301, 23.203], [3.176, 5.545, 21.25], [1.918, 9.052, 22.831], [3.174, 2.052, 21.255], [4.581, 3.794, 21.741], [6.887, 5.918, 17.213], [5.698, 5.543, 21.45], [5.598, 7.304, 17.863], [4.013, 1.492, 17.431], [6.962, 7.34, 19.398], [3.491, 5.531, 13.561], [2.861, 2.848, 15.02], [8.25, 5.534, 15.668], [1.466, 0.772, 14.318], [4.466, 9.053, 17.626], [9.479, 1.959, 17.582], [9.439, 3.716, 13.139], [8.034, 0.322, 15.378], [3.837, 3.822, 19.505], [8.307, 9.056, 15.824], [1.456, 8.935, 14.994], [3.401, 9.457, 14.723], [5.337, 9.352, 14.159], [2.044, 5.015, 14.868], [6.775, 1.968, 17.445], [9.232, 7.281, 16.057], [2.107, 2.123, 13.308], [3.94, 1.268, 13.22], [9.884, 9.249, 14.484], [4.398, 7.64, 12.145], [6.948, 2.113, 15.38], [1.871, 0.204, 19.361]]}, "run_times": ["melt and quench of 2 cells with the learned potential PET-MAD, 64 runs (166 atoms): 2,047 to 6,101 s each on 4 vCPUs (AMD EPYC, Intel Xeon).", "r²SCAN relaxation, 128 runs (166 atoms): 127 to 1,337 s each on 16 vCPUs (AMD EPYC, Intel Xeon).", "HSE06 single point, 4 runs (166 atoms): 655 to 1,292 s each on 16 vCPUs (AMD EPYC, Intel Xeon)."]}